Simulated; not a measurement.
{"formula": "Ag2Mo2O7", "space_group": "P-1", "property": "doping limits", "method": {"name": "r²SCAN supercells of the charged native defects, at one k-point, corrected for their size, and set against HSE06's band edges", "program": "VASP 6.6.1, with our DFT code for the band edges and the permittivity, and pydefect 0.10.1 for the correction", "known_error": "Where two crystals' limits differed by 0.75 eV or more, the one with the lower value had reached the higher measured carrier density in 26 of 26 p-type pairs, mostly against three oxides, and 36 of 47 n-type ones, and in wide gaps the limits can be too hopeful by 0.7 eV or more."}, "notes": ["The limits are from vacancies of Ag, Mo and O; interstitial Ag, Mo and O; the antisites O on Ag, O on Mo, Ag on O, Mo on O, Mo on Ag and Ag on Mo. Of the sites of O, only three were calculated. Net charges are in brackets, with any spin. With its electrons paired, each is taken at its usual charges, or, if it has none, at growing charges of both signs, up to one that is too great for it, and beyond 4 only as far as its ions' full charges lead. Unpaired electrons are tried where one of those states has a level for them. A listed state needn't be the defect's stable one anywhere in the gap, and at a high charge may include carriers that the host traps beside it. The supercell has 88 atoms, and its images lie 10.0 Å apart. There, at one mean-value k-point, away from Γ, VASP relaxed 125 defect structures with PBEsol, and then, with r²SCAN, each defect's best at each charge that it held. A relaxation stops, often at its first step in the second functional, once it is predicted to gain under 4 meV more in the first or 8 meV in the second, and that gain is counted. One that runs out of steps may have up to 50 meV left. The size correction (after Kumagai and Oba) uses a static permittivity of 10 to 24 by axis.", "A limit is the Fermi level at which the first of these native defects costs nothing, and says nothing of whether a dopant dissolves or is shallow.", "Aligned by the mean electrostatic potential, HSE06's valence-band top lies 0.75 eV below r²SCAN's, and its conduction-band bottom 0.34 eV above r²SCAN's, whose gap is 2.00 eV with the supercell's settings. HSE06 can make a gap this wide too narrow, and both limits too hopeful. In our tests the limits were up to 0.7 eV too hopeful in main-group oxides and nitrides, and the gaps fell shortest in salts, while those of titanates and a tantalate were about right. The chemical potentials are bounded by the crystal's competing phases, calculated in our DFT code with r²SCAN at 0 K, and by O₂ at 1000 K and 1 bar, with free energies from CODATA and the NIST-JANAF tables. Any lower form of its own formula is ignored.", "The remaining notes are on the crystal's structure and ground state.", "r²SCAN puts Cu's and Ag's filled d levels too high, so such a compound's gap is typically 0.8 to 1.5 eV too narrow, and can close."], "caution": "Some of these results are doubtful; see the notes after them.", "structure": {"cell": {"a": 6.07, "b": 7.523, "c": 7.672, "alpha": 111.51, "beta": 92.5, "gamma": 113.14}, "sites": [["Ag", "2i", 0.2061, 0.2135, 0.2255], ["Ag", "2i", 0.2266, 0.7286, 0.5428], ["Mo", "2i", 0.2408, 0.7295, 0.0433], ["Mo", "2i", 0.3293, 0.3247, 0.7472], ["O", "2i", 0.075, 0.3789, 0.8928], ["O", "2i", 0.1388, 0.7502, 0.8383], ["O", "2i", 0.1669, 0.0537, 0.6667], ["O", "2i", 0.2501, 0.3902, 0.5647], ["O", "2i", 0.3571, 0.6409, 0.2682], ["O", "2i", 0.374, 0.9904, 0.2174], ["O", "2i", 0.4955, 0.3347, 0.0329]], "relaxed_in": "r²SCAN", "starting_structure": "a measured one from the Crystallography Open Database"}, "values": {"host_band_gap_eV": 3.08, "p_type_limit_above_valence_band_eV": null, "n_type_limit_below_conduction_band_eV": 1.14, "growth_for_these_limits": "the one that needs the least gas"}, "ground_state": {"method": "r²SCAN", "program": "our DFT code", "energy_above_hull_meV_per_atom": 0, "magnetic_order": "none"}, "notes_on_the_results": {"notes": ["p-type limit: not settled, since the whole cell rearranged around interstitial Mo (6+), which might pin first. The structures that did settle put it at 0.77 eV or more, counted from the valence-band top into the gap. With the Fermi level at that value, interstitial Ag (+) costs nothing. This is with chemical potentials, counted from the elements at 0 K, of 0.00 eV for Ag, −5.88 eV for Mo and −0.83 eV for O, in equilibrium with elemental Ag and solid Ag₄Mo₅O₁₇ (structure by analogy). By these energies the crystal can't form from O₂ at 1000 K and 1 bar (−1.10 eV for O), so the growth that needs the least of that gas is taken, whether or not it is the best. For p-type doping it is usually the worst. The limit depends on how stable solid Ag₄Mo₅O₁₇ really is, for which only a predicted structure was used.", "In that growth, with the Fermi level at the valence-band top, the formation energies, in the order in which the donors would pin it, are −0.77 eV for interstitial Ag (+), −1.15 eV for the O vacancy (2+), −1.52 eV for Ag on O (3+), −2.46 eV for Mo on Ag (5+), −1.96 eV for interstitial Mo (5+, spin 1/2), −1.55 eV for Mo on Ag (4+, spin 1/2), 0.01 eV for Mo on O (8+), 0.08 eV for Ag on O (2+, spin 1/2), 0.37 eV for Mo on O (7+, spin 1/2), 0.93 eV for Mo on O (6+), 1.45 eV for Mo on O (5+, spin 1/2), 2.30 eV for Mo on O (4+), 0.68 eV for the O vacancy (+, spin 1/2), 3.37 eV for O on Ag (3+), 3.73 eV for Mo on O (3+, spin 1/2), 1.56 eV for Ag on O (+), 1.90 eV for O on Ag (+, spin 1), 5.08 eV for Mo on O (2+) and 6.87 eV for Mo on O (+, spin 1/2). Where a defect costs more at a greater charge, by these energies it never takes that charge with the Fermi level in the gap. For a lower form of Mo on O (6+) and a lower form of Mo on O (8+) there is only a rough estimate from PBEsol, by which each would pin the Fermi level later. Interstitial Ag (+) has 4 O at 2.18 to 2.49 Å, and 2 Ag atoms have moved 1.1 to 1.3 Å away from it.", "n-type limit: 1.14 eV, counted from the conduction-band bottom into the gap. With the Fermi level there, the Ag vacancy (−) costs nothing. This is in the same growth. The limit depends on how stable solid Ag₄Mo₅O₁₇ really is, for which only a predicted structure was used.", "In that growth, with the Fermi level at the conduction-band bottom, the formation energies, in the order in which the acceptors would pin it, are −1.14 eV for the Ag vacancy (−), −1.22 eV for interstitial O (2−), −1.17 eV for O on Ag (3−), −1.90 eV for the Mo vacancy (6−), −1.55 eV for the Mo vacancy (5−, spin 1/2), −1.01 eV for Ag on Mo (4−, spin 1/2), −1.12 eV for Ag on Mo (5−), −0.25 eV for O on Ag (2−, spin 1/2), 0.66 eV for O on Mo (5−, spin 1/2), 0.55 eV for O on Mo (4−), 0.83 eV for O on Mo (6−), 1.05 eV for O on Mo (3−, spin 1/2), 0.75 eV for interstitial O (−, spin 1/2), 2.64 eV for O on Mo (2−), 1.45 eV for O on Ag (−), 3.26 eV for Ag on O (−), 8.42 eV for Mo on O (2−) and 8.59 eV for Mo on O (−, spin 1/2). Where a defect costs more at a greater charge, by these energies it never takes that charge with the Fermi level in the gap. Around the Ag vacancy (−), its 5 nearest O (at first 2.27 to 2.77 Å away) move about 0.05 Å outwards.", "O on Ag (2+), O on Mo (2+) and O on Mo (+) are left out, since each doesn't hold that charge here, and takes electrons from the valence band or from distant atoms. O on Mo (8−), O on Mo (7−), Ag on O (3−), Ag on O (2−), Mo on O (4−) and Mo on O (3−) are left out, since each doesn't hold that charge here, and gives electrons to the conduction band or to distant atoms. Whether a defect holds a charge was tested only in PBEsol or r²SCAN, so a state that is left out might be held with the Fermi level between r²SCAN's band edge and HSE06's. A hole or an electron in a wide orbital that is made of a band's own states is taken to move with that band's edge from r²SCAN to HSE06. The formation energies above include that change, which is 1.49 eV for O on Ag (3+).", "Another form of this crystal is 2 meV per atom lower, so this one may be unstable to a distortion that this supercell can't hold."]}, "run_times": {"this_property": ["Our DFT code, r²SCAN single point (22 atoms, 36 k-points): 15 s on 4 vCPUs (AMD EPYC).", "Our DFT code, HSE06 single point with band energies (22 atoms, 36 k-points, bands at 2 k-points): 2.8 min on 16 vCPUs (AMD EPYC).", "Our DFT code, r²SCAN single point with band energies (22 atoms, 64 k-points, bands at 4 k-points): 10 s on 16 vCPUs (AMD EPYC).", "Our DFT code, r²SCAN DFPT Γ-point phonons, permittivity and Born charges with their ground state (22 atoms, 64 k-points, further k-points of its own for the field's response): 92 s on 16 vCPUs (AMD EPYC).", "pydefect, finite-size charge corrections, 165 runs: 2 to 5 s each on 4 vCPUs, summing to 8.5 min.", "Its runs, timed or not, include those on the perfect crystal, and any on an element, but not those behind its hull of competing phases."]}}